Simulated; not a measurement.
{"film": "amorphous In–Ga–Zn oxide (In:Ga:Zn = 1:3:6)", "defect": "one added H", "series": "Added H atoms in amorphous In–Ga–Zn oxide (In:Ga:Zn = 1:3:6), from site to site", "method": "Plane-wave PAW DFT in our DFT code, at the one k-point (¼, ¼, ¼) and at the film's own fixed lattice. r²SCAN found the structures, with the middle of a smooth cutoff at 330 eV in the searches and then at 540 eV. HSE06, DD-PBE0 and HISS are single points at those structures, at 510 eV. DD-PBE0 has 1/ε∞ = 0.288 of exact exchange, by the film's calculated ε∞, and HISS is a double range-separated hybrid. An even number of electrons was relaxed without spin, and then tested for a lower magnetic state in r²SCAN, but in the hybrids only at saddles with a narrow gap. \"HSE06, relaxed\" is no single point, but has each structure converged again in HSE06. At each charge DFT relaxed starting structures about the site, and for a full shell that stayed there a learned potential proposed more. The lowest form at the site was taken, which needn't be the lowest in the cell. Where hops were searched, it then settled, step by step, into any lower minimum that it reaches with its electrons kept, either over less than 0.2 eV or, if that minimum is no hop away, by a way no higher than its lowest hop. Values are for the settled form unless they say otherwise. H was searched throughout one sphere, of radius 3.5 Å about an O, so its forms lie at different places. At +1 it's a hydroxyl. At −1 it was searched as H⁻ on metal, and separately as a hydroxyl beside two electrons that metals trap within 4.2 Å of the H, and a level takes the lower of those in each method unless it says otherwise. That second search mostly began by drawing two metals together as the O between them made way. It had no learned potential, hops or settling, so how fast its form arises is unknown, and charge 0 wasn't started from it. A hop moves an O or H by over 1.5 Å to another site, or changes what an H is bonded to. It keeps any trapped electrons at every minimum and saddle on its way, and in r²SCAN has a barrier back of at least 0.15 eV. Its barrier is r²SCAN's highest saddle over the start, with no zero-point energy or correction for images. Where it has several, those within 0.1 eV of that one were tested too, and some lower ones, as where its prefactor is large. Its rate adds the waiting time over any of them that lengthens the wait by a quarter or more in some method. An untested one may still be the slowest. A rate is along that one way, and counts no time in any minimum but the start. A hop's end may fall further. A single hop may be undone, so these aren't the activation energies of diffusion. Climbing-image nudged elastic bands (NEBs) ran towards the likeliest neighbouring minima. A saddle was sought at each hump, and any that converged was relaxed down both sides, until saddles, or NEBs with no hump, joined the two ends, or a few rounds had run. The lowest hops found are given, with each sort of end in turn. Rates are from harmonic transition-state theory with quantum modes and no thermal expansion, times Skodje and Truhlar's tunnelling factor for a parabolic barrier. A prefactor is one saddle's rate divided by exp(−barrier/kT), so it includes the zero-point energy, which the barrier leaves out. Every method's rate has r²SCAN's prefactor, in which any other mode within 15 cm⁻¹ of zero counts as 15. The modes are the whole cell's, at the lower cutoff. Structures and charges are r²SCAN's. In, Ga and Zn count as bonded to O within 2.65, 2.35 and 2.5 Å, and to H within 2.45, 2.2 and 2.25. A bond to O is broken or made if it passes that by 0.15 Å on both sides. Coordinates are in Å from the O, the vacant site, the H or the middle of two H.", "film's_making": "The film is modelled by 8 cubic, periodic and stoichiometric cells of 154 atoms, with no surface and no hydrogen of their own. A learned potential cooled each from a melt, at 10 K/ps from 1,900 to 700 K, at no pressure. r²SCAN relaxed the cells to zero pressure, though a cube keeps a shear stress of about 1 GPa, and aged them: it put a vacancy (neutral, and +2) or a proton at each O, or a hydride beside each metal atom, relaxed, undid that and relaxed again, and kept any form that was over 0.04 eV lower with no O–O or metal–metal bond. A wider search can still find lower ones. A sputtered or ALD film isn't made so, and its structure may differ.", "known_errors": "At 34 sites r²SCAN's search was repeated with twice the effort and another seed. Of their 50 lowest barriers, 37 stayed within 0.05 eV. The rest moved by a median of 24%, and three several-fold, mostly as the defect began in another form. At the full cutoff and with opposite finite differences, 12 hops' r²SCAN prefactors moved by 0.08 of a decade (root mean square; 20%), but the harmonic approximation itself wasn't tested. Converged again in cells eight times as large, in r²SCAN at the lower cutoff, 61 barriers moved by 0.10 eV (root mean square; 12% of their mean), and most where the defect rearranges the film widely. Nine more had saddles whose filled level lay over r²SCAN's conduction edge or within 0.3 eV of it, and at least four of those ionised. Even with their electrons kept at the defect, the nine fell by 25% on average (17% in HSE06 at those structures), and two by over 75%. At the same structures, 31 r²SCAN barriers differed in VASP by 0.05 eV (root mean square; 6%). Against the RPA at the same structures, 36 barriers of defects with H were on average 12% lower in r²SCAN, and 7 to 8% in HSE06 and DD-PBE0, while HISS's scattered by 12%. For 24 of bare vacancies, the root mean square difference was 5% in HSE06 and DD-PBE0, 10% in r²SCAN and 14% in HISS. ", "lab_check": "We found no measurement of single hops in a film, or of H⁻'s, so only H⁺'s long-range diffusion was tested. For H⁺ in crystalline In₂O₃, HSE06's diffusivity at 450 °C was 6 times the measured one, within our bar of 30 times, but its activation energy was 44% (0.21 eV) too high, which misses our bar of 25%. In amorphous InGaZnO₄, HSE06's diffusivity (a geometric mean of eight cells) was off from four measured ones by a factor of 12 (from the logarithms' root mean square), within the bar of 30, being about 12 times too low at 100 °C and 19 times too high at 400. Its activation energy was 54% (0.44 eV) over the slope through those four, which misses the bar of 25%, and the other methods' were 46 to 68% over. The search was widened after the first comparison, in which HSE06 had a factor of 14 and 61%. The four are from one study, by way of a later paper's figure, of films rich in H whose ratio we took to be 1:1:1, and don't lie on one line: deuterium's slope up to 200 °C is 0.89 eV, and H's from 300 °C is 1.29. In crystalline ZnO, where we set no bar as measured slopes disagree, HSE06's diffusivity at 300 °C was about 85 times two measured ones, which traps may lower. Models of films' anneals and transistors' drift that were built on like calculations have missed their tests against measurements.", "cell": {"atoms": "In7 Ga21 Zn42 O84", "side_Å": 12.53, "film's_density_g/cm³": 5.44}, "site": "cell 3, site 127, an O that was chosen at random, apart from its cell's others", "charges": [{"charge": "+1", "start": {"hydrogen_is": "a hydroxyl", "hydrogen": [{"nearest_O_Å": 0.965, "next_O_Å": 2.64, "between_those_O_Å": 2.77, "nearest_O's_metals": "Ga at 1.89 Å (4 O), Zn at 2.06 Å (4 O)", "Bader_charge_e": 0.57}]}, "search": "18 relaxations at neighbouring places, 47 NEBs and 67 saddles, after pooling with another search in this cell", "hops": [{"hop": "the proton moves to another O", "saddles_on_the_way": 3, "H_moves_Å": [3.62], "film's_change": {"furthest_move": "Zn by 0.87 Å", "move_over_0.5_Å": "4 Zn and 2 O", "bonds_broken": "3 Zn–O", "bonds_made": "4 Zn–O"}, "saddle": {"its_unstable_mode_moves_most": "H", "hydrogen": [{"nearest_O_Å": 1.214, "next_O_Å": 1.25, "between_those_O_Å": 2.43, "nearest_O's_metals": "Ga at 1.93 Å (4 O), Zn at 1.94 Å (4 O), Zn at 2.37 Å (4 O)", "Bader_charge_e": 0.6}], "atoms_within_3.5_Å_of_the_moving_H_xyz": "H 0.00 0.00 0.00; O 0.76 0.38 0.87; O -0.83 0.05 -0.93; Ga -2.18 0.08 0.40; Zn 0.58 1.30 -1.76; Zn 2.04 -0.98 -0.60; Ga -0.08 2.11 1.02; O -1.77 -1.47 1.27; O -1.86 1.70 1.18; O 0.92 -2.31 -1.41; O 0.79 2.71 -0.52; O 2.48 0.57 -1.59; Zn 1.95 0.07 2.37; Zn -1.40 -1.02 -2.61; Zn -0.73 -1.43 2.92", "imaginary_wavenumber_cm⁻¹": 1001}, "end": {"hydrogen_is": "a hydroxyl", "hydrogen": [{"nearest_O_Å": 0.976, "next_O_Å": 2.05, "between_those_O_Å": 3.0, "nearest_O's_metals": "Zn at 1.95 Å (4 O), Ga at 1.96 Å (4 O)", "Bader_charge_e": 0.59}]}, "end_over_the_start_eV": {"r²SCAN": 0.12, "HSE06": 0.07, "DD-PBE0": 0.05, "HISS": 0.03, "HSE06, relaxed": 0.07}, "barrier_eV": {"r²SCAN": 0.77, "HSE06": 0.75, "DD-PBE0": 0.74, "HISS": 0.77, "HSE06, relaxed": 0.75}, "barrier's_range_across_methods": {"eV": 0.03, "percent_of_their_mean": 4}, "zero-point_change_eV": -0.11, "rates": {"100 °C": {"prefactor_THz": 63.0, "log10_of_the_rate_per_second": {"r²SCAN": 3.4, "HSE06": 3.7, "DD-PBE0": 3.8, "HISS": 3.4, "HSE06, relaxed": 3.6}, "range_in_decades": 0.4, "H's_rate_over_D's": 5.4}, "250 °C": {"prefactor_THz": 16.0, "log10_of_the_rate_per_second": {"r²SCAN": 5.8, "HSE06": 6.0, "DD-PBE0": 6.1, "HISS": 5.8, "HSE06, relaxed": 5.9}, "range_in_decades": 0.3, "H's_rate_over_D's": 3.3}, "400 °C": {"prefactor_THz": 8.0, "log10_of_the_rate_per_second": {"r²SCAN": 7.1, "HSE06": 7.3, "DD-PBE0": 7.3, "HISS": 7.2, "HSE06, relaxed": 7.3}, "range_in_decades": 0.2, "H's_rate_over_D's": 2.6}}}, {"hop": "the proton moves to another O", "saddles_on_the_way": 3, "H_moves_Å": [3.37], "film's_change": {"furthest_move": "Zn by 0.86 Å", "move_over_0.5_Å": "3 Zn and 2 O", "bonds_broken": "2 Zn–O", "bonds_made": "4 Zn–O"}, "saddle": {"its_unstable_mode_moves_most": "H", "hydrogen": [{"nearest_O_Å": 1.2, "next_O_Å": 1.24, "between_those_O_Å": 2.4, "nearest_O's_metals": "Ga at 1.88 Å (4 O), Zn at 2.03 Å (4 O), Zn at 2.14 Å (5 O)", "Bader_charge_e": 0.59}], "atoms_within_3.5_Å_of_the_moving_H_xyz": "H 0.00 0.00 0.00; O 0.31 1.16 -0.01; O -0.57 -1.05 -0.36; Zn 0.13 0.20 -1.91; Ga -0.75 1.37 1.53; O -0.28 -0.13 2.48; Zn -2.44 -0.70 0.32; In 0.84 -2.42 0.36; O 2.47 -1.12 -0.28; O -2.52 1.09 1.16; Zn 1.95 2.23 -0.52; O -1.24 1.15 -2.88; O 1.28 -1.00 -2.95; Zn 3.32 0.28 0.78; O 1.45 2.02 -2.36", "imaginary_wavenumber_cm⁻¹": 884}, "end": {"hydrogen_is": "a hydroxyl", "hydrogen": [{"nearest_O_Å": 1.005, "next_O_Å": 1.65, "between_those_O_Å": 2.64, "nearest_O's_metals": "Zn at 2.06 Å (4 O), In at 2.18 Å (5 O), Zn at 2.18 Å (4 O)", "Bader_charge_e": 0.59}]}, "end_over_the_start_eV": {"r²SCAN": 0.4, "HSE06": 0.31, "DD-PBE0": 0.28, "HISS": 0.23, "HSE06, relaxed": 0.31}, "barrier_eV": {"r²SCAN": 0.8, "HSE06": 0.78, "DD-PBE0": 0.76, "HISS": 0.78, "HSE06, relaxed": 0.78}, "barrier's_range_across_methods": {"eV": 0.03, "percent_of_their_mean": 4}, "zero-point_change_eV": -0.1, "rates": {"100 °C": {"prefactor_THz": 44.0, "log10_of_the_rate_per_second": {"r²SCAN": 2.9, "HSE06": 3.1, "DD-PBE0": 3.3, "HISS": 3.2, "HSE06, relaxed": 3.0}, "range_in_decades": 0.5, "H's_rate_over_D's": 4.6}, "250 °C": {"prefactor_THz": 13.0, "log10_of_the_rate_per_second": {"r²SCAN": 5.4, "HSE06": 5.6, "DD-PBE0": 5.8, "HISS": 5.6, "HSE06, relaxed": 5.6}, "range_in_decades": 0.3, "H's_rate_over_D's": 3.0}, "400 °C": {"prefactor_THz": 7.2, "log10_of_the_rate_per_second": {"r²SCAN": 6.9, "HSE06": 7.0, "DD-PBE0": 7.2, "HISS": 7.0, "HSE06, relaxed": 7.0}, "range_in_decades": 0.3, "H's_rate_over_D's": 2.4}}}, {"hop": "the proton moves to another O", "saddles_on_the_way": 1, "H_moves_Å": [3.21], "film's_change": {"furthest_move": "Zn by 1.00 Å", "move_over_0.5_Å": "5 Zn, 2 O and 1 In", "bonds_broken": "4 Zn–O", "bonds_made": "1 In–O, 1 Ga–O and 5 Zn–O"}, "saddle": {"its_unstable_mode_moves_most": "H", "hydrogen": [{"nearest_O_Å": 1.209, "next_O_Å": 1.25, "between_those_O_Å": 2.4, "nearest_O's_metals": "Zn at 1.97 Å (3 O), In at 2.13 Å (5 O), Zn at 2.16 Å (5 O)", "Bader_charge_e": 0.6}], "atoms_within_3.5_Å_of_the_moving_H_xyz": "H 0.00 0.00 0.00; O -0.48 -0.32 -1.06; O 0.80 -0.11 0.96; Zn 0.88 -1.77 -0.22; Zn 0.58 1.05 -2.01; Ga -0.07 -0.31 2.61; O 2.25 0.85 -1.24; Zn 2.60 0.79 0.60; In -2.61 -0.43 -1.02; O -1.88 -0.53 2.36; O -0.23 -3.04 0.73; Zn -1.86 -2.35 1.58", "imaginary_wavenumber_cm⁻¹": 969}, "end": {"hydrogen_is": "a hydroxyl", "hydrogen": [{"nearest_O_Å": 0.972, "next_O_Å": 2.22, "between_those_O_Å": 3.12, "nearest_O's_metals": "Zn at 2.01 Å (4 O), Zn at 2.07 Å (4 O), In at 2.27 Å (6 O)", "Bader_charge_e": 0.58}]}, "end_over_the_start_eV": {"r²SCAN": 0.32, "HSE06": 0.31, "DD-PBE0": 0.3, "HISS": 0.36, "HSE06, relaxed": 0.31}, "barrier_eV": {"r²SCAN": 0.98, "HSE06": 0.98, "DD-PBE0": 0.99, "HISS": 1.06, "HSE06, relaxed": 0.98}, "barrier's_range_across_methods": {"eV": 0.08, "percent_of_their_mean": 8}, "zero-point_change_eV": -0.13, "rates": {"100 °C": {"prefactor_THz": 2000.0, "log10_of_the_rate_per_second": {"r²SCAN": 2.0, "HSE06": 2.0, "DD-PBE0": 1.9, "HISS": 1.0, "HSE06, relaxed": 2.0}, "range_in_decades": 1.0, "H's_rate_over_D's": 5.1}, "250 °C": {"prefactor_THz": 510.0, "log10_of_the_rate_per_second": {"r²SCAN": 5.3, "HSE06": 5.2, "DD-PBE0": 5.2, "HISS": 4.5, "HSE06, relaxed": 5.2}, "range_in_decades": 0.7, "H's_rate_over_D's": 3.2}, "400 °C": {"prefactor_THz": 260.0, "log10_of_the_rate_per_second": {"r²SCAN": 7.1, "HSE06": 7.1, "DD-PBE0": 7.0, "HISS": 6.5, "HSE06, relaxed": 7.1}, "range_in_decades": 0.6, "H's_rate_over_D's": 2.5}}}]}, {"charge": "−1", "start": {"hydrogen_is": "H on metal", "hydrogen": [{"nearest_O_Å": 2.548, "its_metals": "Zn at 1.61 Å (3 O), Zn at 1.65 Å (3 O)", "Bader_charge_e": -0.42}]}, "search": "22 relaxations at neighbouring places, 13 NEBs and 17 saddles", "hops": [{"hop": "H moves among the metals", "saddles_on_the_way": 2, "H_moves_Å": [4.81], "film's_change": {"furthest_move": "O by 1.76 Å", "move_over_0.5_Å": "3 O and 5 Zn", "bonds_broken": "5 Zn–O", "bonds_made": "1 In–O and 4 Zn–O"}, "saddle": {"its_unstable_mode_moves_most": "H", "hydrogen": [{"nearest_O_Å": 2.343, "its_metals": "Zn at 1.59 Å (4 O), Zn at 2.18 Å (4 O)", "Bader_charge_e": -0.41}], "atoms_within_3.5_Å_of_the_moving_H_xyz": "H 0.00 0.00 0.00; Zn 0.98 1.19 -0.38; Zn -1.82 -0.70 0.98; O -0.30 -0.69 2.22; O 0.09 0.93 -2.32; Ga 1.01 0.56 2.25; Ga -1.67 0.79 -1.80; O -2.46 -0.60 -0.91; O 2.51 0.62 1.14; O 0.60 2.30 1.54; Zn -1.19 2.59 1.15; O -2.01 2.31 -0.70; O -2.43 1.12 1.71; Zn 0.83 -0.59 -3.12", "imaginary_wavenumber_cm⁻¹": 64}, "end": {"hydrogen_is": "H on metal", "hydrogen": [{"nearest_O_Å": 2.701, "its_metals": "Zn at 1.67 Å (3 O), Zn at 1.67 Å (3 O)", "Bader_charge_e": -0.44}]}, "end_over_the_start_eV": {"r²SCAN": -0.49, "HSE06": -0.45, "DD-PBE0": -0.43, "HISS": -0.39, "HSE06, relaxed": -0.44}, "barrier_eV": {"r²SCAN": 0.5, "HSE06": 0.61, "DD-PBE0": 0.64, "HISS": 0.8, "HSE06, relaxed": 0.61}, "barrier's_range_across_methods": {"eV": 0.3, "percent_of_their_mean": 47}, "zero-point_change_eV": -0.09, "other_saddles_that_slow_it": [{"over_r²SCAN's_highest_eV": {"r²SCAN": -0.11, "HSE06": -0.14, "DD-PBE0": -0.16, "HISS": -0.23}, "imaginary_wavenumber_cm⁻¹": 51, "zero-point_change_eV": -0.02, "prefactor_THz": {"100 °C": 7.8, "250 °C": 7.4, "400 °C": 7.3}}], "rates": {"100 °C": {"prefactor_THz": 210.0, "log10_of_the_rate_per_second": {"r²SCAN": 7.3, "HSE06": 6.0, "DD-PBE0": 5.6, "HISS": 3.5, "HSE06, relaxed": 5.9}, "range_in_decades": 3.8, "H's_rate_over_D's": 1.1}, "250 °C": {"prefactor_THz": 140.0, "log10_of_the_rate_per_second": {"r²SCAN": 8.9, "HSE06": 8.1, "DD-PBE0": 7.8, "HISS": 6.4, "HSE06, relaxed": 8.0}, "range_in_decades": 2.5, "H's_rate_over_D's": 1.0}, "400 °C": {"prefactor_THz": 110.0, "log10_of_the_rate_per_second": {"r²SCAN": 9.8, "HSE06": 9.2, "DD-PBE0": 9.0, "HISS": 8.0, "HSE06, relaxed": 9.1}, "range_in_decades": 1.8, "H's_rate_over_D's": 1.0}}, "notes": ["Its rates, and H's over D's (in r²SCAN), count the other saddle given too, while the barrier and the prefactor beside them are those of r²SCAN's highest alone. A height over it is from single points at both saddles, as the search left them, with spin tested only at a narrow gap. Relaxed HSE06 takes HSE06's."]}, {"hop": "from H on metal to a hydroxyl", "saddles_on_the_way": 1, "H_moves_Å": [1.53], "film's_change": {"furthest_move": "Zn by 0.25 Å"}, "saddle": {"its_unstable_mode_moves_most": "H", "hydrogen": [{"nearest_O_Å": 1.354, "next_O_Å": 2.55, "between_those_O_Å": 2.86, "nearest_O's_metals": "Ga at 1.88 Å (4 O), Zn at 1.94 Å (4 O), Zn at 1.97 Å (4 O)", "its_metals": "Zn at 1.78 Å (3 O), Zn at 1.92 Å (3 O)", "Bader_charge_e": 0.07}], "atoms_within_3.5_Å_of_the_moving_H_xyz": "H 0.00 0.00 0.00; O -1.11 -0.04 -0.77; Zn 0.32 0.20 1.74; Zn 1.80 -0.67 -0.05; Ga -0.72 -1.63 -1.71; O -1.33 -1.13 1.86; Zn -0.88 1.63 -1.80; O 1.09 -1.81 -1.49; Zn -2.54 -0.31 0.51; O -0.39 2.07 2.22; O 0.57 0.94 -2.87; O 1.46 2.73 -0.22; Zn -0.90 -2.98 1.11; O 3.16 0.50 -0.87; Zn -0.20 3.25 0.66; O -1.57 -2.92 -0.73", "imaginary_wavenumber_cm⁻¹": 1155}, "end": {"hydrogen_is": "a hydroxyl", "hydrogen": [{"nearest_O_Å": 1.01, "next_O_Å": 2.53, "between_those_O_Å": 2.87, "nearest_O's_metals": "Ga at 1.94 Å (4 O), Zn at 1.99 Å (4 O), Zn at 2.05 Å (4 O)", "Bader_charge_e": 0.49}], "trapped_electrons": {"of_the_highest_filled_level": "Zn with 3 O has 18% (and gains 0.56 e), Zn with 3 O has 16% (and gains 0.42 e)", "closest_of_those_metals": "Zn–Zn at 2.46 Å, against 3.08 in the perfect film"}}, "end_over_the_start_eV": {"r²SCAN": 0.45, "HSE06": 0.48, "DD-PBE0": 0.55, "HISS": 0.77, "HSE06, relaxed": 0.47}, "barrier_eV": {"r²SCAN": 0.74, "HSE06": 0.85, "DD-PBE0": 0.92, "HISS": 1.12, "HSE06, relaxed": 0.85}, "barrier's_range_across_methods": {"eV": 0.38, "percent_of_their_mean": 42}, "zero-point_change_eV": -0.09, "rates": {"100 °C": {"prefactor_THz": 58.0, "log10_of_the_rate_per_second": {"r²SCAN": 3.8, "HSE06": 2.3, "DD-PBE0": 1.4, "HISS": -1.3, "HSE06, relaxed": 2.3}, "range_in_decades": 5.1, "H's_rate_over_D's": 3.3}, "250 °C": {"prefactor_THz": 20.0, "log10_of_the_rate_per_second": {"r²SCAN": 6.2, "HSE06": 5.1, "DD-PBE0": 4.5, "HISS": 2.5, "HSE06, relaxed": 5.2}, "range_in_decades": 3.6, "H's_rate_over_D's": 2.2}, "400 °C": {"prefactor_THz": 13.0, "log10_of_the_rate_per_second": {"r²SCAN": 7.6, "HSE06": 6.8, "DD-PBE0": 6.2, "HISS": 4.7, "HSE06, relaxed": 6.8}, "range_in_decades": 2.8, "H's_rate_over_D's": 1.8}}, "notes": ["At the end, in r²SCAN, the highest filled level lies over the conduction edge or within 0.3 eV of it, so in a larger cell the band may take its electrons."]}]}], "note_on_the_runs": "A run of rough relaxations has up to four, with the time of all and the steps of the longest.", "run_times": ["rough r²SCAN relaxations of a search, in our DFT code, 12 runs (155 atoms): 68 to 460 s each on 8 vCPUs (AMD EPYC).", "rough r²SCAN bands, with their saddles and descents, in our DFT code, 60 runs (155 atoms): 119 to 2,144 s each on 8 vCPUs (AMD EPYC).", "a rough r²SCAN saddle and its descents, in our DFT code (155 atoms): 435 s on 4 vCPUs (AMD EPYC 9755).", "r²SCAN saddle search and single point, in our DFT code, 5 runs (155 atoms): 151 to 366 s each on 8 vCPUs (AMD EPYC, AMD EPYC 9755, Intel Xeon).", "single points in HSE06, DD-PBE0, HISS, with the search for lower states, in our DFT code, 8 runs (155 atoms): 34 to 80 s each on one H200.", "HSE06 saddle search and single point, in our DFT code, 4 runs (155 atoms): 22 to 33 s each on one H200.", "r²SCAN relaxation and single point, in our DFT code, 5 runs (155 atoms): 152 to 288 s each on 8 vCPUs (AMD EPYC, AMD EPYC 9755).", "HSE06 relaxation and single point, in our DFT code, 4 runs (155 atoms): 19 to 22 s each on one H200.", "the whole cell's rough r²SCAN force constants, by finite differences, in our DFT code, 6 runs (155 atoms): 138 to 206 s each on one H200.", "single points in HSE06, DD-PBE0, HISS, with the search for lower states, in our DFT code, 2 runs (155 atoms): 37 to 38 s each on one H100.", "HSE06 saddle search and single point, in our DFT code (155 atoms): 27 s on one H100.", "HSE06 relaxation and single point, in our DFT code (155 atoms): 26 s on one H100.", "the whole cell's rough r²SCAN force constants, by finite differences, in our DFT code, 2 runs (155 atoms): 152 to 193 s each on one H100.", "single points in r²SCAN, HSE06, DD-PBE0, HISS, with the search for lower states, in our DFT code, 2 runs (155 atoms): 40 to 58 s each on one H100."]}